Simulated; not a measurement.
{"formula": "Ca3Si4", "space_group": "P6_3/m", "property": "spin–orbit splittings at the band edges", "method": {"name": "r²SCAN with spin–orbit coupling", "program": "dft", "known_error": "In our tests on 11 semiconductors with no atom heavier than tellurium, r²SCAN's split-off energies were typically 5% under the measured ones (in Carrier and Wei, arXiv:cond-mat/0403409), while its gaps are usually too narrow, and its spin splittings have had only one test against measurement (Sakano et al., arXiv:1205.3005)."}, "notes": ["The bands, and so the gap, were made self-consistent with spin–orbit coupling, with no atom moved.", "The crystal has an inversion, which with time reversal keeps every level twofold, so no band's spins are split.", "Coordinates of k are in the reciprocal axes of the conventional cell."], "caution": "The crystal's structure or ground state is in some doubt; see the notes after the results.", "values": {"r²SCAN_gap_without_the_coupling_eV": 0.47, "r²SCAN_gap_with_the_coupling_eV": 0.47, "valence_top_at": "near k = (0.21, 0.08, 0)", "conduction_bottom_at": "near k = (0.35, 0.23, 0)", "valence_spin_splitting_meV": 0, "valence_spin_splitting_coefficient_α_eV_Å": 0, "conduction_spin_splitting_meV": 0, "conduction_spin_splitting_coefficient_α_eV_Å": 0}, "measured": ["Measured on Ca3Si4 (P63/m): band gap 0.63 eV (indirect; film composition close to Ca3Si4)."], "structure": {"cell": {"a": 8.529, "c": 14.89}, "sites": [["Ca", "2a", 0, 0, 0.25], ["Ca", "2b", 0, 0, 0], ["Ca", "2c", "1/3", "2/3", 0.25], ["Ca", "12i", 0.0939, 0.4215, 0.5972], ["Si", "2d", "2/3", "1/3", 0.25], ["Si", "4f", "1/3", "2/3", 0.0579], ["Si", "6h", 0.3824, 0.0562, 0.25], ["Si", "12i", 0.0911, 0.3548, 0.1105]], "relaxed_in": "r²SCAN", "starting_structure": "a calculated one from the Materials Project"}, "ground_state": {"method": "r²SCAN", "program": "dft", "energy_above_hull_meV_per_atom": 0, "magnetic_order": "none"}, "notes_on_the_results": {"notes": ["Without the coupling, neither edge is a threefold level that lies clear of the other bands, so no split-off energy is given.", "The remaining notes are on the crystal's structure and ground state.", "Learned potentials relaxed some other structures of this formula and put them higher, and DFT didn't calculate them, so one may still be lower.", "In r²SCAN, a gap as narrow as this crystal's is often half the real one, or less."]}, "run_times": {"this_property": ["r²SCAN+SOC single point with band energies (42 atoms, 32 k-points, with a search for the band edges over many further k-points): 43 s on 16 vCPUs (AMD EPYC)."]}}